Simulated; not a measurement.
{"formula": "KAg2Zn2Cl7", "space_group": "R32", "property": "spin–orbit splittings at the band edges", "method": {"name": "r²SCAN with spin–orbit coupling", "program": "dft", "known_error": "In our tests on 11 semiconductors with no atom heavier than tellurium, r²SCAN's split-off energies were typically 5% under the measured ones (in Carrier and Wei, arXiv:cond-mat/0403409), while its gaps are usually too narrow, and its spin splittings have had only one test against measurement (Sakano et al., arXiv:1205.3005)."}, "notes": ["The bands, and so the gap, were made self-consistent with spin–orbit coupling, with no atom moved.", "Coordinates of k are in the reciprocal axes of the conventional cell.", "The remaining notes are on the crystal's structure and ground state.", "r²SCAN+rVV10 puts Cu's and Ag's filled d levels too high, so such a compound's gap is typically 1 to 2 eV too narrow, and can close."], "structure": {"cell": {"a": 6.887, "c": 30.216}, "sites": [["K", "3a", 0, 0, 0], ["Ag", "6c", 0, 0, 0.2622], ["Zn", "6c", 0, 0, 0.4246], ["Cl", "3b", 0, 0, 0.5], ["Cl", "18f", 0.0117, 0.3674, 0.2653]], "relaxed_in": "r²SCAN+rVV10", "starting_structure": "a calculated one from the Alexandria database"}, "values": {"r²SCAN_gap_without_the_coupling_eV": 3.6, "r²SCAN_gap_with_the_coupling_eV": 3.51, "valence_top_at": "zone-boundary point k = (0, 0, 1.5)", "conduction_bottom_at": "Γ", "valence_spin_splitting_meV": 0, "valence_spin_splitting_coefficient_α_eV_Å": "under 0.05", "conduction_spin_splitting_meV": 0, "conduction_spin_splitting_coefficient_α_eV_Å": "under 0.05"}, "ground_state": {"method": "r²SCAN+rVV10", "program": "dft", "energy_above_hull_meV_per_atom": 124, "magnetic_order": "none"}, "notes_on_the_results": {"notes": ["Without the coupling, neither edge is a threefold level that lies clear of the other bands, so no split-off energy is given.", "Spins at the valence edge: the band's two branches lie within 1 meV of each other. Near the zone-boundary point k = (0, 0, 1.5) they have no splitting that is linear in k, or one with a coefficient under 0.05 eV Å. The fit gives about 0.005, which is too small to be resolved here.", "Spins at the conduction edge: the band's two branches lie within 1 meV of each other. Near Γ they have no splitting that is linear in k, or one with a coefficient under 0.05 eV Å. The fit gives about 0.005, which is too small to be resolved here."]}, "run_times": {"this_property": ["r²SCAN single point, 2 runs (12 atoms): 14 s (25 k-points) and 30 s (108 k-points) on 4 vCPUs (Intel Xeon).", "r²SCAN single point with band energies, 2 runs (12 atoms, 25 k-points): 13 s (bands at 6 k-points) and 39 s (bands at 40 k-points) on 4 vCPUs (Intel Xeon).", "r²SCAN+SOC single point with band energies (12 atoms, 25 k-points, with a search for the band edges over many further k-points): 78 s on 16 vCPUs (Intel Xeon).", "Together these used 27 vCPU-minutes."]}}